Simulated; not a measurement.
{"formula": "Ca4ZrTa3N8", "space_group": "R-3m", "property": "orbital make-up of the electronic states", "method": {"name": "r²SCAN, with Löwdin's projections of the states", "program": "our DFT code", "known_error": "In our tests on 61 crystals, our DFT code and VASP agreed within 0.05 eV on a centre and 1 point on a share nine times in ten, but another choice of orbitals often changes a share by 10 to 60% of itself, and typically moves a centre by 0.1 eV, or by 0.3 for an early metal's d and 0.7 for a metal's p."}, "notes": ["Our DFT code projects the states on free atoms' orbitals, made orthogonal by Löwdin's method, and our own script averages over energy, so counts and shares are approximate.", "A shell's centre is the mean energy of the middle 80% of its filled states, over all its element's atoms, and its marks are the means around their 10% and 90% points. Its count includes its share of the bonds, so a formally empty shell has one too.", "What a shell has below the lowest energy that is counted, as in the 2s bands of N, O and F, is left out, so its count can be short.", "Energies are from the Fermi level, and states are counted down to −12 eV. A shell may have gaps between its marks, so its centre is a mean and needn't be a level. Weight in a distant band can pull a mark far out, and the centre too.", "Densities of states are of both spins, and are converged to about 5%, except beside narrow peaks and in dips. Those at the Fermi level are averaged over about 0.1 eV, so beside a steep edge they take in its tail.", "The rest of the states lies in shells that aren't named, such as most elements' outer s, or in no orbital, as between the atoms. Most metals' empty p shells aren't projected on, so their neighbours' counts and shares take in part of that weight.", "The empty d shell of Ca is projected on for the shares, and not for the counts.", "The d shell of Ca is wide enough to take in part of the neighbours' states, so its weight at the Fermi level can be too high.", "These states are calculated without spin–orbit coupling, which would split Ta 5d."], "values": {"filled_shells": {"Zr 4d": {"electrons_per_atom": 2.2, "centre_eV": -4.72, "lower_mark_eV": -6.5, "upper_mark_eV": -1.3}, "Ta 5d": {"electrons_per_atom": 2.9, "centre_eV": -4.83, "lower_mark_eV": -6.6, "upper_mark_eV": -0.7}, "N 2p": {"electrons_per_atom": 4.4, "centre_eV": -4.59, "lower_mark_eV": -6.3, "upper_mark_eV": -3.0}}, "states_at_the_fermi_level_per_eV_per_atom": 0.27, "mean_states_per_eV_per_atom_in_ranges_from_the_fermi_level": {"−1.5 to 0 eV": 0.12, "−0.3 to 0 eV": 0.24, "0 to 0.3 eV": 0.3, "0 to 1.5 eV": 0.32}, "shares_at_the_fermi_level_percent": {"Ta 5d": 49, "N 2p": 20, "Ca 3d": 16, "Zr 4d": 10, "the rest": 5}, "states_at_the_fermi_level_per_eV_per_atom_of_its_element": {"Ca 3d": 0.17, "Zr 4d": 0.41, "Ta 5d": 0.7, "N 2p": 0.11}}, "structure": {"cell": {"a": 6.397, "c": 16.653}, "sites": [["Ca", "3a", 0, 0, 0], ["Ca", "9e", 0.5, 0, 0], ["Zr", "3b", 0, 0, 0.5], ["Ta", "9d", 0.5, 0, 0.5], ["N", "6c", 0, 0, 0.2374], ["N", "18h", 0.1621, 0.8379, 0.0958]], "relaxed_in": "r²SCAN", "starting_structure": "a calculated one from the Alexandria database"}, "ground_state": {"method": "r²SCAN", "program": "our DFT code", "energy_above_hull_meV_per_atom": 13, "magnetic_order": "none"}, "notes_on_the_results": {"notes": ["Within 1.5 eV of the Fermi level the density of states, per eV and atom and averaged over about 0.1 eV, is highest (0.44) at +0.60 eV. Within 1.5 eV of the Fermi level it is lowest (0.017) at the lower end of that range."]}, "run_times": {"this_property": ["Our DFT code, r²SCAN single point with density of states, 2 runs (16 atoms, 7×7×7 k-mesh, 13×13×13 k-mesh for the density of states): 24 to 31 s each on 16 vCPUs (AMD EPYC).", "Of these, the runs added for the analysis of the shells (methods run: r²SCAN) used 6.4 vCPU-minutes.", "Of these, the runs added for the analysis of the Fermi level (methods run: r²SCAN) used 8.3 vCPU-minutes.", "A calculation may also rest on runs that weren't added for it."]}}